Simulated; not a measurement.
{"formula": "Rb3YPu2S6", "space_group": "C2/m", "property": "effective masses", "method": {"name": "r²SCAN+rVV10 without spin–orbit coupling or phonons, as the bare bands' conductivity masses, averaged over each edge's carriers at 300 K", "program": "The DFT code and BoltzTraP2 26.3.1"}, "notes": ["A carrier's mass is the harmonic mean over directions.", "The distance to the next band is the least at one k-point, among the states within 0.1 eV of the edge.", "The moments are held in their order, which a real crystal may have lost at 300 K. Another order, even of nearly the same energy, can halve or double a heavy mass.", "Values are capped at 50 mₑ. A heavier mass is only rough, and the interpolation's noise can make it far too light.", "The magnetic cell is 4 times as large as the crystal's primitive cell. That folds the bands, so the next band can be the same one, brought from another wavevector.", "In reality an actinide's 5f bands are much changed by spin–orbit coupling and by correlation, which are left out, so the figures for any edge that is made of them are only a rough guide.", "The remaining notes are on the crystal's structure and ground state.", "A partly filled 5f shell has several states in r²SCAN, and a calculation can end in one that is up to 0.1 eV per atom above the lowest, with another gap and another ranking of the magnetic orders.", "r²SCAN puts the filled 5f levels of plutonium too high and the empty ones too low, so the real gap may be much wider than r²SCAN's.", "With spin–orbit coupling a gap in r²SCAN+rVV10 is usually too narrow, so it needn't be nearer the real one than the gap without.", "r²SCAN+rVV10 can choose the wrong magnetic order, or give one to a crystal that really has none."], "caution": "Some of these results are doubtful; see the notes after them.", "structure": {"cell": {"a": 7.144, "b": 12.376, "c": 7.944, "beta": 107.38}, "sites": [["Rb", "2a", 0, 0, 0], ["Rb", "4g", 0, 0.3327, 0], ["Y", "2d", 0, 0.5, 0.5], ["Pu", "4h", 0, 0.1666, 0.5], ["S", "4i", 0.2369, 0, 0.695], ["S", "8j", 0.2292, 0.3359, 0.6948]], "relaxed_in": "r²SCAN+rVV10", "starting_structure": "a calculated one from the Alexandria database"}, "values": {"electron_mass_mₑ": 39, "electron_masses_by_direction_mₑ": {"along b": 15, "at 4° from the normal to the bc plane": "over 50", "at 4° from c": "over 50"}, "electron_density_of_states_mass_mₑ": 17, "effective_density_of_conduction_states_at_300_K_per_cm3": 1.8e+21, "distance_to_the_next_conduction_band_of_its_spin_eV": 0.0, "hole_mass_mₑ": "over 50", "hole_masses_by_direction_mₑ": {"along b": "over 50", "at 7° from the normal to the bc plane": "over 50", "at 7° from c": "over 50"}, "hole_density_of_states_mass_mₑ": 22, "effective_density_of_valence_states_at_300_K_per_cm3": 2.6e+21, "distance_to_the_next_valence_band_of_its_spin_eV": 0.0}, "ground_state": {"method": "r²SCAN+rVV10", "program": "dft", "energy_above_hull_meV_per_atom": 0, "magnetic_order": "antiferromagnetic"}, "notes_on_the_results": {"notes": ["Electrons: 15.0 mₑ along b, 160 at 4° from the normal to the bc plane and 280 at 4° from c, with a harmonic mean of 39.3. Their density-of-states mass, with all bands and valleys, is 17.0 mₑ. At the edge's own wavevector, the next band of its spin lies 0.05 eV higher. Among the states within 0.1 eV of the edge, that vertical distance falls to zero.", "Holes: 93 mₑ along b, 2700 at 7° from the normal to the bc plane and 4000 at 7° from c, with a harmonic mean of 260. Their density-of-states mass, with all bands and valleys, is 22.3 mₑ. At the edge's own wavevector, the next band of its spin lies 0.01 eV lower. Among the states within 0.1 eV of the edge, that vertical distance falls to zero.", "HSE06 puts a band edge in another valley, so the masses may differ from these.", "The gap of these bands, 0.91 eV, is well under HSE06's, 2.65, so their edges may be other states than the real ones, or have other shapes.", "The remaining notes are on the crystal's structure and ground state.", "The ground state's moments on plutonium are the spins alone, without the orbital moments that spin–orbit coupling brings. The real moments on plutonium, and their order, may be quite different, or they may vanish.", "In its magnetic order, a distortion shifts atoms by up to 0.02 Å, which is averaged out in the structure that is given.", "The ground state's band edges weren't searched for again with spin–orbit coupling, so its gap with that may be too wide."], "on_the_method": {"known_error": "We have no test on magnets or on bands as narrow as its electrons' and holes', whose masses depend strongly on the functional, and whose real carriers often hop as small polarons."}}, "run_times": {"this_property": ["r²SCAN+rVV10 single point with band energies, with its SCF unconverged, 7 runs (48 atoms, 48 k-points, spin-polarised): from 10 min to 15 min (both of those: bands at 160 k-points) on 16 vCPUs (Intel Xeon), summing to 91 min.", "r²SCAN+rVV10 single point with band energies, 7 runs (48 atoms, 48 k-points, spin-polarised): from 11 min to 26 min (both of those: bands at 160 k-points) on 32 vCPUs, summing to 2.1 h.", "BoltzTraP2, band interpolation and Boltzmann transport (48 atoms, 42 bands, 94 irreducible k-points): 4 s on 4 vCPUs (AMD EPYC).", "Together these used 93 vCPU-hours."]}}